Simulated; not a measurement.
{"formula": "Cs2HAsO4·2H2O", "space_group": "P2_1/c", "property": "elastic stiffness", "method": {"name": "r²SCAN, from the stresses under strains of about 1% with the atoms relaxed, at 0 K", "program": "dft", "known_error": "In our tests of r²SCAN on semiconductors and insulators without moments, the bulk modulus was typically 6% from the measured one (167 crystals), and the shear modulus 4%, mostly too high (57)."}, "notes": ["The constants are the independent ones, in Voigt's notation, with x along a and y in the plane of a and b.", "The first three moduli are a polycrystal's, as Hill's means of Reuss's and Voigt's bounds, and they give the sound speeds and the Debye temperature. The hydrostatic bulk modulus is a single crystal's, in the limit of zero pressure. The minimum conductivity is Cahill's estimate of what vibrations alone would carry in the same solid fully disordered, at high temperature, and isn't the crystal's.", "An elastically stable crystal can still have unstable vibrations.", "The remaining notes are on the crystal's structure and ground state.", "The gap in r²SCAN is typically 20 to 30% too narrow, by our tests."], "structure": {"cell": {"a": 7.787, "b": 14.315, "c": 8.196, "beta": 118.1}, "sites": [["Cs", "4e", 0.2409, 0.2322, 0.2448], ["Cs", "4e", 0.2491, 0.5803, 0.7528], ["H", "4e", 0.1481, 0.0791, 0.454], ["H", "4e", 0.1829, 0.0264, 0.8792], ["H", "4e", 0.2758, 0.7359, 0.4866], ["H", "4e", 0.3212, 0.0287, 0.6223], ["H", "4e", 0.3544, 0.0772, 0.0488], ["As", "4e", 0.2463, 0.6405, 0.2398], ["O", "4e", 0.0744, 0.5763, 0.2558], ["O", "4e", 0.1481, 0.7174, 0.0647], ["O", "4e", 0.2167, 0.0831, 0.9562], ["O", "4e", 0.2856, 0.0861, 0.5472], ["O", "4e", 0.3672, 0.7058, 0.4452], ["O", "4e", 0.4247, 0.5768, 0.2355]], "relaxed_in": "r²SCAN", "starting_structure": "a measured one from the Crystallography Open Database"}, "values": {"bulk_modulus_GPa": 26.2, "shear_modulus_GPa": 9.1, "young_modulus_GPa": 24.5, "poisson_ratio": 0.34, "elastically_stable": true, "elastic_constants_GPa": {"C11": 34.4, "C12": 18.3, "C13": 22.9, "C22": 46.5, "C23": 25.0, "C33": 36.2, "C44": 12.9, "C55": 15.5, "C66": 6.3, "C15": 9.1, "C25": -2.2, "C35": 6.6, "C46": -2.0}, "density_g_per_cm3": 3.64, "hydrostatic_bulk_modulus_GPa": 24.7, "bulk_modulus_bounds_GPa": [24.7, 27.7], "shear_modulus_bounds_GPa": [7.9, 10.3], "universal_anisotropy_index": 1.7, "bulk_over_shear_modulus": 2.88, "young_moduli_along_x_y_z_GPa": [17.3, 24.8, 15.7], "linear_compressibilities_along_x_y_z_per_TPa": [22.4, 4.42, 13.7], "longitudinal_sound_speed_km_per_s": 3.24, "transverse_sound_speed_km_per_s": 1.58, "mean_sound_speed_km_per_s": 1.78, "debye_temperature_K": 217, "minimum_lattice_thermal_conductivity_W_per_m_K": 0.6}, "ground_state": {"method": "r²SCAN", "program": "dft", "energy_above_hull_meV_per_atom": 0, "magnetic_order": "none"}, "run_times": {"this_property": ["r²SCAN relaxation in a fixed cell for the elastic constants, 9 runs (56 atoms, 24 k-points): from 34 s (6 steps) to 2.2 min (9 steps) on 16 vCPUs, summing to 12 min."]}}